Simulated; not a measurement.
{"formula": "NpI2Br2", "space_group": "P2/m", "property": "Bader charges", "method": {"name": "r²SCAN+rVV10, with Bader's analysis of the density", "program": "our DFT code", "known_error": "In our tests on over 100 crystals, our DFT code's and VASP's mean charges of an element differed by 0.01 e in the median, and by about 0.3 e at most, in perchlorates, where our DFT code's match a calculation with all the electrons."}, "notes": ["A Bader charge is not an oxidation state: in a salt it's usually smaller, and in an alloy it also counts how the atoms share the space.", "Our own script averages the atoms' charges, and gives any maximum of the density on a bond between two like atoms of a non-metal or metalloid to those atoms.", "The values leave out spin–orbit coupling.", "The remaining notes are on the crystal's structure and ground state.", "A partly filled 5f shell has several states in r²SCAN, and a calculation can end in one that is up to 0.1 eV per atom above the lowest, with another gap and another ranking of the magnetic orders. An order of the 5f electrons can distort a crystal far more here than it really does: in our tests it strained a cubic one by 3.5%.", "The ground state's moments on neptunium are the spins alone, without the orbital moments that spin–orbit coupling brings. The real moments on neptunium, and their order, may be quite different, or they may vanish.", "r²SCAN puts the filled 5f levels of neptunium too high and the empty ones too low, so the real gap may be much wider than r²SCAN's, as it was by 1.5 to 2 eV in our tests of three dioxides.", "r²SCAN+rVV10 can choose the wrong magnetic order, or give one to a crystal that really has none."], "structure": {"cell": {"a": 6.64, "b": 4.28, "c": 6.891, "beta": 91.98}, "sites": [["Np", "1a", 0, 0, 0], ["I", "2m", 0.278, 0, 0.6863], ["Br", "2n", 0.2206, 0.5, 0.1799]], "relaxed_in": "r²SCAN+rVV10", "starting_structure": "a calculated one from the Alexandria database"}, "values": {"mean_charges_e": {"Np": 2.01, "I": -0.42, "Br": -0.58}, "mean_basin_volumes_Å3": {"Np": 20.6, "I": 50.1, "Br": 37.2}}, "ground_state": {"method": "r²SCAN+rVV10", "program": "our DFT code", "energy_above_hull_meV_per_atom": 78, "magnetic_order": "antiferromagnetic"}, "notes_on_the_results": {"notes": ["The remaining notes are on the crystal's structure and ground state.", "The crystal's relaxation began in space group Cmmm with 5 atoms in the primitive cell, and didn't keep that symmetry."]}, "run_times": {"this_property": ["Our DFT code, r²SCAN+rVV10 single point with Bader charges (10 atoms, 105 k-points, spin-polarised): 3.8 min on 16 vCPUs (Intel Xeon)."]}}